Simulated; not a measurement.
{"formula": "WO3", "space_group": "Pbcn", "property": "point defect", "of": {"defect": "interstitial O"}, "method": {"name": "r²SCAN supercell at one k-point, searched from several starting structures in PBEsol, corrected for its size, and set against HSE06's band edges", "program": "VASP 6.6.1, with our DFT code for the band edges and the permittivity, and pydefect 0.10.1 for the correction", "known_error": "This sort of defect wasn't checked systematically, but donors' levels deeper than 0.1 eV were 0.4 eV from measured ones on average, and anion vacancies' 0.6 eV; formation energies were 0.5 eV off for Schottky and Frenkel pairs, nearly all in halides, and a like calculation of neutral oxygen vacancies was 0.8 eV off."}, "notes": ["Charges from +2 to −2 were calculated, in a supercell of 64 atoms whose images lie 10.5 Å apart. There, at one mean-value k-point, away from Γ, VASP relaxed 19 defect structures with PBEsol, and then, with r²SCAN, the best at each charge that the defect held. A relaxation stops, often at its first step in the second functional, once it is predicted to gain under 4 meV more in the first or 8 meV in the second, and that gain is counted. One that runs out of steps may have up to 50 meV left. The size correction (after Kumagai and Oba) uses a static permittivity of 11 to over 200 by axis.", "Each charge's spin was chosen in PBEsol, at a k-point that splits degenerate levels, so a higher one may be the true one. Only its likeliest places were calculated, so a lower one may have been missed. Only the nearest neighbours are listed, so longer bonds may be left out. In such a compound of W, HSE06's gap may be too wide as well as too narrow, and the levels' depths err with it. The edges' error also passes into the formation energies of charged states, and of those with a shallow or localised carrier.", "The remaining notes are on the crystal's structure and ground state.", "A measured crystal that otherwise matches it is reported with a distortion to a lower symmetry, which the calculated one lacks.", "The gap in r²SCAN is typically 20 to 30% too narrow, by our tests."], "values": {"host_band_gap_eV": 2.88, "stable_charges": [2, 0, -2], "further_charges_may_be_stable": true, "transition_levels": [{"charges": "+2/0", "above_valence_band_eV": 1.68, "below_conduction_band_eV": 1.2}, {"charges": "0/-2", "above_valence_band_eV": 2.34, "below_conduction_band_eV": 0.54}], "formation_energy_with_fermi_level_at_valence_band_top_eV": {"+2": -0.54, "+1": 1.16, "0": 2.83, "-1": 5.59, "-2": 7.5}, "formation_energy_with_fermi_level_in_mid_gap_eV": 2.34, "growth_for_these_energies": {"favours_the_defect": "most", "chemical_potentials_from_elements_at_0_K_eV": {"O": -1.1}, "in_equilibrium_with": ["O₂ gas at 1000 K and 1 bar"]}, "opposite_growth": {"chemical_potentials_from_elements_at_0_K_eV": {"O": -2.29}, "in_equilibrium_with": ["solid W₉O₂₆ (structure by analogy)"], "adds_to_formation_energy_eV": 1.19}, "capture_of_a_carrier": {"charge_before": 0, "captures": "hole", "zero_phonon_line_eV": 1.67, "relaxation_energy_eV": 1.16, "mean_phonon_energy_meV": 35, "huang_rhys_factor": 33.0, "classical_barrier_to_nonradiative_capture_eV": 0.06, "emission_peak_if_radiative_eV": null, "emission_width_at_300_K_eV": null}}, "structure": {"cell": {"a": 7.338, "b": 7.769, "c": 7.58}, "sites": [["W", "8d", 0.2482, 0.2181, 0.0279], ["O", "8d", 0.0004, 0.2206, 0.9655], ["O", "8d", 0.2144, 0.2424, 0.2594], ["O", "8d", 0.2181, 0.4948, 0.0122]], "relaxed_in": "r²SCAN", "starting_structure": "a calculated one from the Materials Project"}, "ground_state": {"method": "r²SCAN", "program": "our DFT code", "energy_above_hull_meV_per_atom": 0, "magnetic_order": "none"}, "notes_on_the_results": {"notes": ["Aligned by the mean electrostatic potential, HSE06's valence-band top lies 0.68 eV below r²SCAN's, and its conduction-band bottom 0.30 eV above r²SCAN's, whose gap is 1.90 eV with the supercell's settings. These values leave out spin–orbit coupling, which narrows the ground state's gap by 0.07 eV. Unless it is said below, a deep level stays put while those edges move, so its depth changes by that edge's shift.", "The level (+2/0) takes more than one electron at once, but there the charge +1 lies 0.01 eV higher, so near that a negative U isn't shown. The level (0/−2) takes more than one electron at once (negative U), and there the charge −1 lies 0.42 eV higher.", "At a charge of −2, it has 1 W at 1.71 Å. At a charge of 0, it has 1 O at 1.47 Å. At a charge of +2, it has 2 O at 1.45 Å.", "From its element at 0 K, whatever else that would form, it costs 1.10 eV less.", "At a charge of 0 the defect can capture a hole from the valence-band top, which frees 1.67 eV. The atoms then move, by 4.5 amu^½ Å in mass-weighted distance, and give 1.16 eV to phonons, so the emission peaks at 0.51 eV. Of that relaxation, 0.27 eV is the correction for the cell's size, mostly for the ions' polarisation beyond it. The motion and its forces are only those within the cell. By the forces that set off that motion, the phonons' mean energy is 35 meV, and so the Huang–Rhys factor is 33. That makes the band 0.47 eV wide at half its height in the cold, and 0.62 eV at 300 K. The two states' parabolas cross 0.06 eV up, which is the classical barrier to capture without light. Any error in HSE06's gap passes into these energies. This capture is at the level (+1/0), 1.67 eV above the valence-band top and 1.21 eV below the conduction-band bottom. That isn't among the levels above, since the state at a charge of +1 misses being stable by 0.01 eV where it comes nearest. In that state, with one unpaired electron and 87% of the atoms' spin on two O, it has 1 O at 1.36 Å. Stiff modes rule the phonons' mean energy, so the Huang–Rhys factor is a lower bound. By these energies so much of what the capture frees goes to phonons that it would hardly give light, so its peak and width are only for information. The hole is taken from its band's edge, though by this method it first traps itself in this crystal, by 0.33 eV, which would lower the zero-phonon line by as much. In our tests in GaN, this method's emission peaks were 0.15 to 0.9 eV too low.", "O₂ is taken as no richer than at 1000 K and 1 bar, and all else is at 0 K. With the Fermi level less than 0.27 eV above the valence-band top its energy is below zero, so it would form until it had pushed the Fermi level back."]}, "run_times": {"this_property": ["Our DFT code, HSE06 single point (32 atoms, 3×3×3 k-mesh): 70 s on 16 vCPUs (AMD EPYC).", "Our DFT code, r²SCAN single point with band energies (32 atoms, 54 k-points, bands at 4 k-points): 9 s on 16 vCPUs (AMD EPYC).", "Our DFT code, r²SCAN DFPT Γ-point phonons, permittivity and Born charges with their ground state (32 atoms, 36 k-points, further k-points of its own for the field's response): 3.5 min on 16 vCPUs (AMD EPYC).", "Our DFT code, r²SCAN DFPT Γ-point phonons with their ground state (32 atoms, 128 k-points): 3.9 min on 16 vCPUs (AMD EPYC).", "pydefect, finite-size charge corrections, 19 runs: 2 to 4 s each on 4 vCPUs, summing to 51 s.", "Its runs, timed or not, include those on the perfect crystal, and any on an element, but not those behind its hull of competing phases."]}}